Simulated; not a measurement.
{"formula": "Ca4AgZn3", "space_group": "R-3m", "property": "plasma frequency and Fermi velocity", "method": {"name": "r²SCAN", "program": "The DFT code and BoltzTraP2 26.3.1", "known_error": "In our tests on 28 metals, its plasma frequencies missed the measured ones by 13% in the median and were mostly too high, most of all in the magnets Fe and FeSn, at 1.7 and 2.6 times the measured."}, "notes": ["BoltzTraP2 interpolated the bands from 826 irreducible k-points. The sums over the Fermi surface are at 300 K, without spin–orbit coupling. The plasma frequency is Drude's, unscreened. All electrons are taken to have one mean free path λ, which isn't calculated. Correlations that make electrons heavier are left out."], "values": {"plasma_frequency_eV": 5.03, "rms_fermi_velocity_1e5_m_per_s": 6.46, "resistivity_times_mean_free_path_1e-16_ohm_m2": 14.1}, "structure": {"cell": {"a": 5.174, "c": 25.398}, "sites": [["Ca", "6c", 0, 0, 0.1255], ["Ca", "6c", 0, 0, 0.3756], ["Ag", "3a", 0, 0, 0], ["Zn", "3b", 0, 0, 0.5], ["Zn", "6c", 0, 0, 0.2484]], "relaxed_in": "r²SCAN", "starting_structure": "a calculated one from the Alexandria database"}, "ground_state": {"method": "r²SCAN", "program": "dft", "energy_above_hull_meV_per_atom": 33, "magnetic_order": "none"}, "notes_on_the_results": {"notes": ["On their own k-mesh, these sums have 0.57 states per eV and atom at the Fermi level.", "The resistivity times λ is 13.9 × 10⁻¹⁶ Ω m² in the ab plane and 14.3 along c, with a harmonic mean of 14.1.", "The remaining notes are on the crystal's structure and ground state.", "Another structure of this formula, one from Alexandria in space group Pmm2, lies 25 meV per atom below the crystal."]}, "run_times": {"this_property": ["r²SCAN single point with band energies (8 atoms, 256 k-points, bands at 48 k-points): 22 s on 4 vCPUs (Intel Xeon).", "r²SCAN single point with band energies, 6 runs (8 atoms, 256 k-points): from 8 s (bands at 290 k-points) to 18 s (bands at 826 k-points) on 16 vCPUs (AMD EPYC), summing to 70 s.", "BoltzTraP2, band interpolation and Boltzmann transport, 4 runs (8 atoms, 6 bands): from 7 s (48 irreducible k-points) to 14 s (826 irreducible k-points) on 4 vCPUs (Intel Xeon), summing to 45 s.", "Together these used 23 vCPU-minutes."]}}